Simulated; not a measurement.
{"formula": "BaSr2Mn2Si4O14", "space_group": "C2", "property": "electric field gradients and quadrupole couplings", "method": {"name": "r²SCAN+U (U = 1.7 eV on Mn)", "program": "dft", "known_error": "In our tests on 74 crystals, none a known magnet or with a U, 83 quadrupole couplings lay typically 10% from the measured ones, but small ones can be far off, and in four salts with nearly degenerate d orbitals Fe's Mössbauer splittings were mostly 1.6 to 3 times too large."}, "notes": ["The gradients are for atoms at rest. Vzz is the tensor's principal value of largest size. A coupling is the size of eQVzz/h, for the isotope's tabulated quadrupole moment Q (Stone, IAEA, INDC(NDS)-0833, 2021). A site's number counts its element's sites in the structure's order.", "The gradients are those of the magnetic state, whose order, uneven filling of the orbitals or slight distortion can give a site a gradient or an asymmetry that the structure's symmetry forbids. Where it makes a site's atoms differ, the largest is given. An NQR line leaves out the hyperfine field of that order, which would split it.", "The remaining notes are on the crystal's structure and ground state.", "In our tests on oxides, the gap in r²SCAN with a U missed measured ones by 0.5 eV on average, and was about as often too wide as too narrow.", "r²SCAN+U can choose the wrong magnetic order, or give one to a crystal that really has none."], "caution": "Some of these results are doubtful; see the notes after them.", "structure": {"cell": {"a": 14.664, "b": 7.789, "c": 5.165, "beta": 93.34}, "sites": [["Ba", "2a", 0, 0.0032, 0], ["Sr", "4c", 0.2039, 0.3246, 0.9814], ["Mn", "2a", 0, 0.53, 0], ["Mn", "2b", 0, 0.3365, 0.5], ["Si", "4c", 0.1309, 0.6532, 0.462], ["Si", "4c", 0.1742, 0.0303, 0.5142], ["O", "4c", 0.0599, 0.3533, 0.193], ["O", "4c", 0.0621, 0.7055, 0.221], ["O", "4c", 0.0966, 0.146, 0.6347], ["O", "4c", 0.099, 0.5141, 0.6688], ["O", "4c", 0.1623, 0.8306, 0.6237], ["O", "4c", 0.184, 0.0348, 0.2089], ["O", "4c", 0.2272, 0.5887, 0.33]], "relaxed_in": "r²SCAN+U (U = 1.7 eV on Mn)", "starting_structure": "a measured one from the Crystallography Open Database"}, "values": {"sites": {"Ba": {"Vzz_1e21_V_per_m2": 8.04, "asymmetry": 0.44, "isotope": "137Ba", "quadrupole_coupling_size_MHz": 45.9, "highest_NQR_line_MHz": 23.6}, "Sr": {"Vzz_1e21_V_per_m2": -5.86, "asymmetry": 0.41, "isotope": "87Sr", "quadrupole_coupling_size_MHz": 43.3, "highest_NQR_line_MHz": 7.11}, "Mn1": {"Vzz_1e21_V_per_m2": 2.29, "asymmetry": 0.1, "Vzz_axis": "at 81° to its shortest bond (to O)", "isotope": "55Mn", "quadrupole_coupling_size_MHz": 18.2, "highest_NQR_line_MHz": 5.46}, "Mn2": {"Vzz_1e21_V_per_m2": -1.56, "asymmetry": 0.44, "Vzz_axis": "at 35° to its shortest bond (to O)", "isotope": "55Mn", "quadrupole_coupling_size_MHz": 12.4, "highest_NQR_line_MHz": 3.6}, "Si1": {"Vzz_1e21_V_per_m2": -3.87, "asymmetry": 0.72}, "Si2": {"Vzz_1e21_V_per_m2": -4.04, "asymmetry": 0.61}, "O1": {"Vzz_1e21_V_per_m2": -6.85, "asymmetry": 0.63, "isotope": "17O", "quadrupole_coupling_size_MHz": 4.24, "highest_NQR_line_MHz": 1.19}, "O2": {"Vzz_1e21_V_per_m2": 5.67, "asymmetry": 0.57, "isotope": "17O", "quadrupole_coupling_size_MHz": 3.51, "highest_NQR_line_MHz": 0.997}, "O3": {"Vzz_1e21_V_per_m2": 5.19, "asymmetry": 0.42, "isotope": "17O", "quadrupole_coupling_size_MHz": 3.21, "highest_NQR_line_MHz": 0.932}, "O4": {"Vzz_1e21_V_per_m2": 4.96, "asymmetry": 0.8, "isotope": "17O", "quadrupole_coupling_size_MHz": 3.07, "highest_NQR_line_MHz": 0.838}, "O5": {"Vzz_1e21_V_per_m2": 7.28, "asymmetry": 0.47, "isotope": "17O", "quadrupole_coupling_size_MHz": 4.51, "highest_NQR_line_MHz": 1.3}, "O6": {"Vzz_1e21_V_per_m2": 4.29, "asymmetry": 0.08, "isotope": "17O", "quadrupole_coupling_size_MHz": 2.66, "highest_NQR_line_MHz": 0.796}, "O7": {"Vzz_1e21_V_per_m2": 6.89, "asymmetry": 0.45, "isotope": "17O", "quadrupole_coupling_size_MHz": 4.26, "highest_NQR_line_MHz": 1.23}}}, "ground_state": {"method": "r²SCAN+U", "program": "dft", "energy_above_hull_meV_per_atom": 0, "magnetic_order": "ferromagnetic", "kind_of_order_is_decided_in_this_method": false}, "notes_on_the_results": {"notes": ["By Löwdin's projections, Mn1's d orbitals hold 5.03 electrons, and dxy + dx²−y² − (dxz + dyz)/2 − dz² is −0.32, with z along the axis of Vzz; Mn2's d orbitals hold 5.01 electrons, and dxy + dx²−y² − (dxz + dyz)/2 − dz² is +0.18, with z along the axis of Vzz. These counts move charge from anions to cations, so they compare only between sites with like neighbours, and to about 0.03 electron. A positive imbalance makes Vzz more positive, but uneven p orbitals, which aren't counted, often outweigh it.", "Where the asymmetry is near 1, Vzz's sign and axis say little.", "The remaining notes are on the crystal's structure and ground state.", "The magnetic order is undecided, since the lowest states are too close to rank with confidence.", "The electrons with a U may settle in several states, and this is the lowest that a search found in this cell."]}, "run_times": {"this_property": ["r²SCAN+U single point with electric field gradients (23 atoms, 240 k-points, spin-polarised): 71 s on 16 vCPUs (AMD EPYC).", "r²SCAN+U single point (23 atoms, 240 k-points, spin-polarised): 83 s on 16 vCPUs (AMD EPYC).", "Together these used 41 vCPU-minutes."]}}